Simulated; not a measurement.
{"formula": "Y2RhIrAl", "space_group": "Imm2", "property": "relaxed structure and formation energy", "method": {"name": "r²SCAN", "program": "dft", "known_error": "On alloys and other crystals with few anions or none in our tests, it missed measured formation enthalpies by 0.05 eV per atom and volumes by 1.5% on average. Its competing phases and elements may have used any of our builds. Put on one zero, their energies agreed within 0.13 meV per atom in nine of ten, but about one magnetic run in fifty ended in another state."}, "notes": ["A learned potential took the relaxation's first steps, and DFT finished it. No distortion of lower symmetry was looked for, except any that an order of spins or orbitals brings, so the crystal may be unstable against one.", "The values with spin–orbit coupling rest on a further run, with no atom moved. All the others leave it out.", "The hull is built from a list of measured and predicted phases of these elements, in the same method. Most of those were relaxed by a learned potential and then loosely by DFT, which in a few left the potential's cell as it was.", "In our tests the cohesive energies of 22 transition metals missed by 0.4 eV per atom on average, and a compound carries its elements' errors in proportion.", "The states at the Fermi level are averaged over about 0.1 eV.", "The formation energy is relative to hcp Y (ferromagnetic in r²SCAN, unlike the real metal; the moments lower that metal by about 40 meV per Y atom), fcc Rh, fcc Ir and fcc Al.", "Our list of phases has no other structure of this formula, so none was compared."], "structure": {"cell": {"a": 4.077, "b": 8.465, "c": 5.833}, "sites": [["Y", "4d", 0, 0.3019, 0], ["Rh", "2a", 0, 0, 0.2526], ["Ir", "2a", 0, 0, 0.7408], ["Al", "2b", 0, 0.5, 0.4956]], "relaxed_in": "r²SCAN", "before_relaxation": {"source": "a calculated one from the Open Quantum Materials Database", "space_group": "Imm2", "cell": {"a": 4.093, "b": 8.53, "c": 5.857}, "sites": [["Y", "4d", 0, 0.3009, 0], ["Rh", "2a", 0, 0, 0.2563], ["Ir", "2a", 0, 0, 0.7411], ["Al", "2b", 0, 0.5, 0.4974]]}}, "values": {"formation_energy_eV_per_atom": -0.975, "energy_above_hull_meV_per_atom": 0, "cohesive_energy_eV_per_atom": 5.85, "band_gap_eV": 0.0, "states_at_fermi_level_per_eV_per_atom": 0.49, "unenhanced_sommerfeld_coefficient_mJ_per_K2_per_mol_of_atoms": 1.16, "density_g_per_cm3": 8.25, "volume_Å3_per_atom": 20.13, "magnetic_order": "none", "formation_energy_with_spin_orbit_eV_per_atom": -0.968, "band_gap_with_spin_orbit_eV": 0.0, "states_at_fermi_level_with_spin_orbit_per_eV_per_atom": 0.47, "dimensions_of_bonding": 3, "is_polar": true, "nearest_neighbours_Å": {"Ir–Al": 2.52, "Rh–Al": 2.53, "Y–Rh": 2.95}, "neighbours": {"Y": "3 Rh (1 at 2.95 and 2 at 3.01 Å), 3 Ir (1 at 2.97 and 2 at 2.99 Å), 4 Al (2 at 3.27, 1 at 3.34 and 1 at 3.39 Å) and 5 Y (1 at 3.35 and 4 at 3.67 Å)", "Rh": "2 Al at 2.53 Å (107° apart), 2 Ir at 2.85 and 2.99 Å and 6 Y (2 at 2.95 and 4 at 3.01 Å)", "Ir": "2 Al at 2.52 Å (108° apart), 2 Rh at 2.85 and 2.99 Å and 6 Y (2 at 2.97 and 4 at 2.99 Å)", "Al": "2 Ir at 2.52 Å, 2 Rh at 2.53 Å and 8 Y (4 at 3.27, 2 at 3.34 and 2 at 3.39 Å) [icosahedron]"}, "lowest_mixture_of_other_formulas": [{"formula": "Y2Ir2Al", "space_group": "Immm", "share_of_atoms": 0.5, "formation_energy_eV_per_atom": -0.998, "structure_is_from": "OQMD"}, {"formula": "Y2Rh2Al", "space_group": "Immm", "share_of_atoms": 0.5, "formation_energy_eV_per_atom": -0.943, "structure_is_from": "Alexandria"}], "energy_above_that_mixture_meV_per_atom": -5}, "notes_on_the_results": {"notes": ["The relaxed crystal is itself among the listed phases, one from OQMD.", "No lower state came from starting with parallel spins."]}, "run_times": {"relaxation_and_ground_state": ["The learned potential PET-MAD, first guess at the structure, which DFT may not use (5 atoms): 13 s on 4 vCPUs (AMD EPYC).", "r²SCAN single point, 5 runs (5 atoms): from 9 s (360 k-points, light settings) to 16 s (864 k-points) on 4 vCPUs (AMD EPYC), summing to 65 s.", "r²SCAN relaxation (5 atoms, 576 k-points, 6 steps): 10 s on 16 vCPUs (AMD EPYC).", "r²SCAN single point with band energies (5 atoms, 576 k-points, bands at 331 k-points): 20 s on 4 vCPUs (AMD EPYC).", "r²SCAN single point with density of states (5 atoms, 256 k-points, 2,048-point k-mesh for the density of states): 13 s on 4 vCPUs (AMD EPYC).", "r²SCAN+SOC single point with density of states (5 atoms, 256 k-points, 2,048-point k-mesh for the density of states): 22 s on 16 vCPUs (AMD EPYC).", "Together these used 16 vCPU-minutes."]}}